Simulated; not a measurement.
{"property": "XPS core-level shifts at a defect", "host": "wurtzite GaN", "formula": "GaN", "space_group": "P6_3mc", "defect": "B on a site of Ga next to Cd on a site of Ga", "symbol": "B_Ga–Cd_Ga(-1)", "charge": -1, "series": ["Core-level shifts of B in wurtzite GaN", "Core-level shifts of Cd in wurtzite GaN", "Core-level shifts of the host's atoms around a guest on a site of Ga next to Cd on a site of Ga in wurtzite GaN"], "method": "Every value is calculated by DFT, and not measured, in the plane-wave PAW program VASP 6.6.1. The cell has 156 sites, on a lattice from r²SCAN in our DFT code, with one mean-value k-point, a cutoff of 410 eV, a finer grid for the density than usual and the PAW files B_GW, Cd, Ga_d_GW and N. The start is the lowest state of this charge in an earlier search of many sites, shapes and spins, in r²SCAN and HSE06. Its relaxation is in the meta-GGA r²SCAN, as a closed shell. That state's bonds, charges and core levels are used to choose at most three atoms, within 5.5 Å of the defect. On that structure, r²SCAN, the screened hybrid HSE06 and the GGA PBEsol give each one's binding energy as the difference of two total energies (ΔSCF), without and with a whole core hole. Its electron leaves the cell, the valence electrons relax, and the atoms and the other core electrons are held. The hole has no spin, and there is no spin–orbit coupling. Such an energy holds a constant of the PAW file, so only its shift is given, from a reference in the same supercell. Our own code aligns each cell with the perfect one by its far atoms' core levels, and takes out the potential of a charged defect's images, as Kumagai and Oba's point charges (Phys. Rev. B 89, 195205) in the crystal's calculated static permittivity. Bader charges are from critic2, with the smooth valence density summed in the whole density's basins, so they can differ from all-electron ones. The warm-ups start from neutral atoms' density, which in a charged cell draws a harmless warning from VASP's mixer (BRMIX).", "definitions": "A positive shift is to a higher binding energy. It's that between two peaks of one sample, with one Fermi level, in the limit of few defects. A defect that moves the Fermi level also moves all the peaks together, which isn't counted. A charged defect's own potential is counted, with no screening by free carriers or by a nearby defect of the other sign. The initial-state part is from the Kohn–Sham core level in the ground state, and the screening part is the rest, which is negative where the electrons screen the hole better than at the reference. The final state is the one that an SCF with a closed shell reached, and there are no satellites, widths or intensities. Few atoms lie beside a dilute defect, so a shift doesn't show that its peak could be seen. A small v is a vacancy.", "lab_check": "This method missed its lab check, whose mark was a mean miss of 25%. On 36 shifts of a host's atom with one or two known bonds changed, r²SCAN's mean miss was 0.63 eV, or 56% of the measured shifts' mean size (59% in HSE06 and 52% in PBEsol). Of the 34 that were measured at 0.3 eV or more, it gave 33 the right sign and 1 almost no shift, but it gave the smaller shift of Si–H in silicon the wrong sign. All are lines of O, C, Si, Ge or As, so no metal's line was checked, and none was measured at a lone defect in a bulk crystal. They are of the same bond at a surface, at an interface or in a film, where its strain, screening and charge differ. Our shift was too large in 13 of the 14 where our defect was charged (mostly O–H), and too small in 15 of the 22 where it was neutral. On 6 shifts between two forms of a guest, mostly in heavily doped or implanted samples, r²SCAN's mean miss was 2.55 eV (89%), with every sign right. Most of that miss is from two shifts in SiO₂ between forms of opposite charge, which it made about 2.5 times too large.", "known_error": "In our tests in r²SCAN, a cell about twice as large moved 35 shifts at 16 charged defects by a mean 0.02 eV (1.5% of their mean size) and at most 0.08, and 12 shifts at 6 neutral ones by a mean 0.04 eV (6%) and at most 0.15, at a deep defect in silicon. A cutoff of 600 eV with harder PAW files for the light elements moved 20 shifts by a mean 0.01 eV (0.7%). Like atoms' core levels in the perfect cells differ by up to 0.04 eV, and mostly by under 0.01, so a shift of under 0.1 eV means little. Searching 61 defects again, with three times the random moves, found a lower state at 7 of their 183 stable charges (4%).", "notes": ["In our test on one pair of gas molecules, the frozen core of this PAW file for B made the B 1s shift 7% larger than all-electron ΔSCF's in PySCF."], "lines": [{"line": "B 1s", "atom": "B1", "which": "the defect's own B", "neighbours_in_r²SCAN": "4 N at 1.57 to 1.71 Å", "Bader_charge_in_r²SCAN_e": 2.18, "against": "the line of B_Ga(0) in the same crystal", "shift_eV": {"r²SCAN": -0.54, "HSE06": -0.54, "PBEsol": -0.53}, "agreement_between_methods": "The three methods agree on the sign. They span 0.01 eV, or 2% of their mean size.", "parts_in_r²SCAN_eV": {"initial_state": -0.56, "screening": 0.02}, "alignment_and_images_included_in_r²SCAN_eV": -0.33, "reference_sites_in_r²SCAN": [{"neighbours": "4 N at 1.66 to 1.68 Å", "Bader_charge_e": 2.17}]}, {"line": "Cd 3d", "atom": "Cd2", "which": "the defect's own Cd", "neighbours_in_r²SCAN": "4 N at 2.19 to 2.21 Å", "Bader_charge_in_r²SCAN_e": 0.98, "against": "the line of Cd_Ga(-1) in the same crystal", "shift_eV": {"r²SCAN": 0.09, "HSE06": 0.09, "PBEsol": 0.08}, "agreement_between_methods": "The three methods agree that it's within 0.1 eV of zero. They span 0.01 eV.", "parts_in_r²SCAN_eV": {"initial_state": 0.1, "screening": -0.01}, "alignment_and_images_included_in_r²SCAN_eV": -0.05, "reference_sites_in_r²SCAN": [{"neighbours": "4 N at 2.18 Å", "Bader_charge_e": 0.98}]}, {"line": "N 1s", "atom": "N3", "which": "the N whose bonds the defect changes most, or one of several such, which is on or near a site of its own, 1.6 Å from the nearest part of the defect", "neighbours_in_r²SCAN": "1 B at 1.57 Å, 2 Ga at 1.95 to 1.96 Å and 1 Cd at 2.21 Å", "Bader_charge_in_r²SCAN_e": -1.75, "against": "the line of N in the perfect crystal", "shift_eV": {"r²SCAN": -0.76, "HSE06": -0.77, "PBEsol": -0.72}, "agreement_between_methods": "The three methods agree on the sign. They span 0.05 eV, or 7% of their mean size.", "parts_in_r²SCAN_eV": {"initial_state": -0.76, "screening": 0.0}, "alignment_and_images_included_in_r²SCAN_eV": -0.39, "reference_sites_in_r²SCAN": [{"neighbours": "4 Ga at 1.95 Å", "Bader_charge_e": -1.61}]}], "structure_in_r²SCAN": {"shape": "One B lies on a 4-fold site of Ga, with 4 N at 1.57 to 1.71 Å. One Cd lies on a 4-fold site of Ga, with 4 N at 2.19 to 2.21 Å. Those two atoms are 3.15 Å apart.", "largest_force_eV_per_Å": 0.02, "triplet_above_the_closed_shell_at_this_structure_and_k_point_eV": 2.98, "nearest_and_most_shifted_atoms": {"columns": "atom, x, y and z (Å from the defect's middle), Bader charge (e), and initial-state shift (eV; B 1s, Cd 3d, Ga 2p and N 1s) from its own site in the perfect crystal, or for one of the defect's own atoms from its reference", "rows": ["B1 -0.797 -1.361 -0.009 +2.18 -0.56", "Cd2 0.797 1.361 0.009 +0.98 +0.10", "N3 -0.915 0.092 -0.589 -1.75 -0.76", "N4 -2.128 -2.199 -0.526 -1.72 -0.17", "N5 0.613 -2.140 -0.538 -1.71 -0.12", "N6 -0.752 -1.351 1.701 -1.70 -0.17", "N7 2.628 0.394 -0.690 -1.59 -1.04", "N8 0.858 1.410 2.198 -1.59 -0.95", "N9 0.855 3.439 -0.688 -1.59 -0.91", "Ga10 -2.282 -2.251 -2.513 +1.60 -0.19", "Ga11 -3.845 -1.347 0.022 +1.60 -0.18", "Ga12 -2.314 1.304 0.023 +1.60 -0.34", "Ga13 -0.754 0.411 -2.514 +1.60 -0.34", "Ga14 -2.292 -2.252 2.543 +1.60 -0.22", "Ga15 -2.284 -4.077 0.033 +1.60 -0.23", "Ga16 0.808 -2.243 -2.520 +1.60 -0.23", "Ga17 2.472 0.478 -2.577 +1.61 -0.51", "Ga18 2.456 0.489 2.639 +1.61 -0.48", "N19 -0.739 -1.370 -3.261 -1.62 -0.47", "Ga20 4.064 1.396 0.019 +1.62 -0.51"]}, "references": {"B_Ga(0)": "One B lies on a 4-fold site of Ga, with 4 N at 1.66 to 1.68 Å.", "Cd_Ga(-1)": "One Cd lies on a 4-fold site of Ga, with 4 N at 2.18 Å."}, "primitive_cell_Å": ["3.1839 0.0000 0.0000", "-1.5920 2.7574 0.0000", "0.0000 0.0000 5.1846"], "supercell_matrix": [[3, -1, 1], [-2, -3, 2], [1, -2, -2]], "nearest_image_Å": 12.6}, "run_times": ["r²SCAN relaxation in VASP, with core levels and a triplet's single point, 3 runs (156 atoms): 773 to 1,542 s each on 16 vCPUs (AMD EPYC, Intel Xeon).", "r²SCAN relaxation of the perfect cell in VASP, with core levels (156 atoms): 701 s on 16 vCPUs (AMD EPYC).", "r²SCAN single point in VASP, and its Bader charges in critic2, 4 runs (156 atoms): 518 to 653 s each on 16 vCPUs (AMD EPYC, Intel Xeon).", "r²SCAN single points without a core hole and with each, in VASP, from a semilocal warm-up, 4 runs (156 atoms): 727 to 1,696 s each on 16 vCPUs (AMD EPYC, Intel Xeon).", "HSE06 single point without a core hole, in VASP, from a semilocal warm-up, 4 runs (156 atoms): 2,176 to 3,448 s each on 16 vCPUs (AMD EPYC).", "HSE06 single point with a core hole, in VASP, from a semilocal warm-up, 6 runs (156 atoms): 1,786 to 3,481 s each on 16 vCPUs (AMD EPYC, Intel Xeon).", "PBEsol single points without a core hole and with each, in VASP, from a semilocal warm-up, 4 runs (156 atoms): 472 to 1,581 s each on 16 vCPUs (AMD EPYC, Intel Xeon).", "PBEsol single point without a core hole, in VASP, from a semilocal warm-up (156 atoms): 181 s on 16 vCPUs (Intel Xeon)."]}